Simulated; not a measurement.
{"formula": "Ag5OF5", "space_group": "C2/m", "property": "magnetic moments under pressure", "method": {"name": "r²SCAN, from cells of slightly less and more volume with the shape and atoms relaxed, at 0 K", "program": "dft", "known_error": "In our tests of r²SCAN on three strongly magnetic metals, the net moment's fall with pressure was within 12% of the measured one in two of them, but three times too small in YFe₂, and in 29 crystals whose d ln m/d ln V was 1 or more, another meta-GGA found no magnetic order in half, and typically differed by a factor of two in the rest."}, "notes": ["The remaining notes are on the crystal's structure and ground state.", "Without a U, r²SCAN can turn an insulating oxide or halide with moments into a metal.", "r²SCAN can give a metal moments that are too large, or that the real one lacks, and can choose the wrong order."], "caution": "The crystal's structure or ground state is in some doubt; see the notes after the results.", "structure": {"cell": {"a": 10.681, "b": 4.904, "c": 6.642, "beta": 108.25}, "sites": [["Ag", "2a", 0, 0, 0], ["Ag", "4i", 0.3426, 0, 0.6828], ["Ag", "4i", 0.3533, 0, 0.1691], ["O", "2b", 0, 0.5, 0], ["F", "2d", 0, 0.5, 0.5], ["F", "4i", 0.1771, 0, 0.8549], ["F", "4i", 0.2018, 0, 0.3431]], "relaxed_in": "r²SCAN", "starting_structure": "a calculated one from the Alexandria database"}, "values": {"log_moment_slope_with_log_volume": -0.2, "hydrostatic_bulk_modulus_GPa": 64.3}, "ground_state": {"method": "r²SCAN", "program": "dft", "energy_above_hull_meV_per_atom": 63, "magnetic_order": "antiferromagnetic", "kind_of_order_is_decided_in_this_method": false}, "notes_on_the_results": {"notes": ["With 2% less and more volume (steps of 0.02 in ln V), and the shape and atoms relaxed, in the same magnetic order, the pressure changes by +1.35 and −1.22 GPa, which is a bulk modulus of 64.3 GPa. Each 1% of volume changes a by 0.18%, b by 0.63% and c by 0.17%, and the angles too.", "The integral of the spin density's size, which is 0.16 μB per atom, changes by +0.44% when squeezed and by −0.37% when stretched, so d ln m/d ln V is −0.20.", "The remaining notes are on the crystal's structure and ground state.", "The magnetic order is undecided, since the lowest states are too close to rank with confidence."]}, "run_times": {"this_property": ["r²SCAN relaxation in a fixed cell, 9 runs (22 atoms, 288 k-points, spin-polarised): from 49 s (2 steps) to 2.0 min (6 steps) on 16 vCPUs (AMD EPYC), summing to 12 min."]}}